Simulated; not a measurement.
{"formula": "BiMoO4F", "space_group": "C2/m", "property": "lattice thermal conductivity", "of": {"temperature_K": 300}, "method": {"name": "the phonons' Boltzmann equation by relaxation times, with three-phonon and isotope scattering, and wave-like tunnelling between branches, on forces from r²SCAN", "program": "The DFT code and phono3py 4.13, with our own scripts for the force constants", "known_error": "In our tests near 300 K, some in PBEsol, crystals that were too anharmonic for this method or had imaginary modes came out at 0.3 to 4 times the measured value."}, "notes": ["The crystal is taken as perfectly ordered, and any mixing of its elements on one kind of site, as in a solid solution, would usually lower the conductivity, and greatly if their masses differ widely.", "Wavevectors q are in the reciprocal axes of the conventional cell.", "The vibrations are calculated without spin–orbit coupling, which can shift them with such heavy atoms.", "The remaining notes are on the crystal's structure and ground state.", "With spin–orbit coupling a gap in r²SCAN is usually too narrow, so it needn't be nearer the real one than the gap without."], "caution": "Some of these results are doubtful; see the notes after them.", "values": {"conductivity_W_per_m_K": null}, "structure": {"cell": {"a": 9.781, "b": 7.446, "c": 7.134, "beta": 107.71}, "sites": [["Bi", "4i", 0.2009, 0, 0.1305], ["Mo", "4i", 0.3493, 0, 0.7112], ["O", "4i", 0.2487, 0, 0.4589], ["O", "4i", 0.4684, 0, 0.2613], ["O", "8j", 0.1935, 0.3111, 0.1646], ["F", "4i", 0.011, 0, 0.8264]], "relaxed_in": "r²SCAN", "starting_structure": "a calculated one from the Alexandria database"}, "ground_state": {"method": "r²SCAN", "program": "dft", "energy_above_hull_meV_per_atom": 14, "magnetic_order": "none"}, "notes_on_the_results": {"notes": ["The conductivity isn't settled, since the fitted force constants give imaginary phonons, among them one of 8i cm⁻¹ at q = (0, 1/3, 0) (in the Brillouin zone of C2/m), moving the atoms mostly along a, with 45% of its kinetic energy on Bi, 26% on Mo and 19% on O, which may be the fit's error or a real instability.", "With the imaginary modes simply left out, phono3py gives 0.91 W/(m K) at 300 K, as a mean over directions, with principal values from 0.68 to 1.0. That is by relaxation times and tunnelling, and without four-phonon scattering. It may be far off, and counts as no value. In our test in DFT, five real crystals with modes of up to 110i cm⁻¹ came out at 0.3 to 1.9 times their measured conductivities.", "A separate calculation of its harmonic spectrum, by frozen waves, found no imaginary mode at its own wavevectors.", "The remaining notes are on the crystal's structure and ground state.", "The crystal lies 14 meV per atom above another structure of this formula, one built by analogy with a form of YMoO₄F, in space group P2_1/c.", "Without spin–orbit coupling, a wide gap in r²SCAN of an oxide of Bi is typically within about 10% of the measured edge of absorption."]}, "run_times": {"this_property": ["Drawing of randomly displaced supercells: 1 s on 4 vCPUs (AMD EPYC).", "r²SCAN single point, 56 runs: from 11 s (70 atoms, 4 k-points) to 37 s (56 atoms, 2×2×2 k-mesh) on 16 vCPUs, summing to 14 min.", "r²SCAN single point, 48 runs: from 16 s (42 atoms, 4 k-points) to 37 s (42 atoms, 2×2×2 k-mesh) on 4 vCPUs, summing to 21 min.", "r²SCAN DFPT permittivity and Born charges with their ground state (14 atoms, 45 k-points, further k-points of its own for the field's response): 17 s on 16 vCPUs (AMD EPYC).", "phono3py, harmonic phonons, after a fit of force constants to given forces (14 atoms, 630 q-points): 80 s on 16 vCPUs (Intel Xeon).", "phono3py, phonon Boltzmann transport by relaxation times with three-phonon scattering, after a fit of force constants to given forces (14 atoms, 630 q-points): 3.6 min on 16 vCPUs (Intel Xeon).", "Together these used 6.4 vCPU-hours."]}}